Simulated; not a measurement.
{"film": "amorphous In–Zn oxide (In:Zn = 1:3)", "defect": "an added water molecule", "series": "Water molecules in amorphous In–Zn oxide (In:Zn = 1:3), from site to site", "method": "Plane-wave PAW DFT in our DFT code, at the one k-point (¼, ¼, ¼) and at the film's own fixed lattice. r²SCAN found the structures, with the middle of a smooth cutoff at 330 eV in the searches and then at 540 eV. HSE06, DD-PBE0 and HISS are single points at those structures, at 510 eV. DD-PBE0 has 1/ε∞ = 0.252 of exact exchange, by the film's calculated ε∞, and HISS is a double range-separated hybrid. An even number of electrons was relaxed without spin, and then tested for a lower magnetic state in r²SCAN, but not in the hybrids. \"HSE06, relaxed\" is no single point, but has each structure converged again in HSE06. At each charge DFT relaxed starting structures about the site. Where a first round of those gave a form of the wanted sort, with an even number of electrons, a learned potential proposed more. The lowest form of that sort was taken, which needn't be the lowest in the cell. Where hops were searched, it then settled, step by step, into any lower minimum that it reaches with its charge kept, either over less than 0.2 eV or, if that minimum is no hop away, by a way no higher than its lowest hop. The film wasn't annealed about it. Only the neutral molecule was searched, whole or split into two hydroxyls. For those, each H in turn was also tried on every O within 6 Å of the chosen one, so they needn't be neighbours. The first starts lay within about 3.5 Å of the chosen O, and were followed wherever they relaxed to. No dispersion correction was added, which would lower a molecule's energy in the film. Its turning and rattling are treated as harmonic vibrations, which is crude in a wide void. A formation energy counts from the free molecule at rest. The edges are from a 2×2×2 mesh through Γ. Electrons that spread over more than a quarter of the atoms are the band's, and give no value. Atoms' charges and spins, lengths and harmonic wavenumbers are r²SCAN's, the last with all but the defect's own atoms held. A free energy adds the ideal gases, those atoms' modes and an O₂'s spin states, less the chosen O's three modes for each O of the film that those atoms include or replace, and no other change in the film's vibrations or edges. To see whether the glass itself had relaxed, each of r²SCAN's forms was undone and relaxed, which can miss a gain. A form one hop away wasn't, and may include one. It's the end of a hop that was recorded, and others may end lower. In, Ga and Zn count as bonded to O, F or N within 2.65, 2.35 and 2.5 Å, and to Cl within 0.35 more. Two anions are bonded within 2.1 Å, or 2.3 with Cl. A metal's count of O leaves out an added O₂. Its bond to O is broken or made if it passes that length by 0.15 Å on both sides. Coordinates are in Å from the middle of the defect's anions, or from the O that has most of a lone hole, as are a form's distances to the chosen site and to other forms. The film's change leaves out any atom that is added or taken out, with its bonds.", "film's_making": "The film is modelled by 7 cubic, periodic and stoichiometric cells of 153 atoms, with no surface and no hydrogen of their own. A learned potential cooled each from a melt, at 30 K/ps from 1,900 to 700 K, at no pressure. Most compositions were cooled more slowly, but those like this one then tend to crystallise. 3 more of this film's cells were dropped for beginning to crystallise. r²SCAN relaxed the cells to zero pressure, though a cube keeps a shear stress of about 1 GPa, and aged them: it put a vacancy (neutral, and +2) or a proton at each O, or a hydride beside each metal atom, relaxed, undid that and relaxed again, and kept any form that was over 0.04 eV lower with no O–O or metal–metal bond. A wider search can still find lower ones. A sputtered or ALD film isn't made so, and its structure may differ.", "known_errors": "At 30 sites of ten such defects in three compositions, r²SCAN's search was repeated with up to twice the starts and other random shakes. Of their 55 forms, 51 kept their energy within 0.05 eV. The other four differed by 0.3 to 0.5 eV (20 to 35% of r²SCAN's mean gap), two each way, so a search can miss a lower form. In cells four times as large, relaxed again in r²SCAN at the lower cutoff and with no new search, 55 formation energies moved by 0.13 eV, and 39 levels by 0.12 (root mean squares; both about 9% of that gap). Those of charged added O, of two holes and of two trapped electrons moved by up to 0.5. At the same structures, 16 r²SCAN levels differed in VASP by 0.04 eV, and 47 formation energies by 0.08 (root mean squares; 3 and 6% of that gap).", "lab_check": "No energy or level of this defect in an amorphous film was compared with a measurement, so those and their trends with composition are unchecked. In crystals, the enthalpies of making Zn(OH)₂, GaOOH and In(OH)₃ from their metals' oxides and water vapour were compared with measured ones, at 298 K and with r²SCAN's harmonic modes. HSE06's were 20% off (0.14 eV for each H₂O; a root mean square), within our bar of 0.2 eV, DD-PBE0's 19%, HISS's 18% and r²SCAN's 6%. HSE06's changes between metals were off by 97% of the measured changes (0.2 eV), which misses our bar of 50%, mostly as it binds GaOOH's water too weakly. The other hybrids' were about as far off, and r²SCAN's by 25%.", "cell": {"atoms": "In18 Zn54 O81", "side_Å": 12.46, "film's_density_g/cm³": 6.03}, "site": "cell 6, site 120, an O that was chosen beside its cell's widest void, though its defect then led to a lower form of the cell", "cell's_gap_eV": {"r²SCAN": 0.94, "HSE06": 2.07, "DD-PBE0": 2.77, "HISS": 2.96, "HSE06, relaxed": 2.11}, "charges": [{"charge": "0", "starting_structures": "170", "it_is": "two hydroxyls", "its_anions": [{"atom": "O", "its_metals_(and_how_many_O_each_has)": "Zn at 2.00 Å (4 O), In at 2.14 Å (6 O), Zn at 2.15 Å (4 O)", "Bader_charge_e": -1.29}, {"atom": "O", "its_metals_(and_how_many_O_each_has)": "Zn at 1.94 Å (4 O), Zn at 2.02 Å (4 O), Zn at 2.10 Å (4 O)", "Bader_charge_e": -1.29}], "hydrogen": [{"nearest_O_Å": 1.047, "next_O_Å": 1.47, "between_those_O_Å": 2.5, "nearest_O's_metals": "Zn at 2.00 Å (4 O), In at 2.14 Å (6 O), Zn at 2.15 Å (4 O)", "other_H_Å": 3.364, "Bader_charge_e": 0.63}, {"nearest_O_Å": 1.006, "next_O_Å": 1.62, "between_those_O_Å": 2.61, "nearest_O's_metals": "Zn at 1.94 Å (4 O), Zn at 2.02 Å (4 O), Zn at 2.10 Å (4 O)", "other_H_Å": 3.364, "Bader_charge_e": 0.63}], "from_the_chosen_site_Å": 1.55, "film's_change": {"furthest_move": "Zn by 1.59 Å", "move_over_0.5_Å": "2 Zn, 9 O and 2 In", "bonds_broken": "2 In–O and 10 Zn–O", "bonds_made": "9 Zn–O"}, "atoms_within_3.5_Å_xyz": "Zn 1.09 -0.11 -0.08; H -1.04 -1.12 -0.10; O -0.20 -1.59 0.30; O 0.20 1.59 -0.30; O -2.11 -0.22 -0.54; H -0.01 1.87 -1.24; Zn -1.75 1.36 0.48; O 2.24 -0.42 1.47; O 2.65 -0.77 -1.20; O -1.40 1.79 2.30; O -0.32 -0.71 -3.24; Zn -2.15 -0.60 -2.47; In 0.61 -3.27 -0.75; Zn -0.96 -2.59 2.04; Zn 0.60 3.36 0.58", "its_own_atoms'_wavenumbers_cm⁻¹": [2910, 2219, 1253, 1176, 1168, 1034, 487, 443, 411, 369, 328, 310], "formation_energy_eV": {"r²SCAN": -1.38, "HSE06": -1.18, "DD-PBE0": -1.2, "HISS": -1.49, "HSE06, relaxed": -1.2}, "to_add_for_a_free_energy_eV": {"against": "0.01 bar of H₂O"}}], "notes": ["Adding this defect and undoing it lowered the cell by 0.62 eV in r²SCAN, so the search began again from the lower cell, in which the chosen O may have moved, and all values are counted from that.", "At charge 0, a lower form of at least one sort was kept from the search before that. Its film's change may include the difference between the two cells."], "note_on_the_runs": "A run of rough relaxations has up to four, with the time of all and the steps of the longest.", "run_times": ["rough r²SCAN relaxations of a search, in our DFT code, 95 runs (153 to 156 atoms): 86 to 2,885 s each on 4 vCPUs (AMD EPYC, Intel Xeon).", "relaxations with a learned potential, and not DFT, 2 runs (156 atoms): 6 to 7 s each on one shared H100.", "r²SCAN relaxation and single point, in our DFT code, 6 runs (153 to 156 atoms): 141 to 377 s each on 8 vCPUs (AMD EPYC, Intel Xeon).", "single points in HSE06, DD-PBE0, HISS, with the search for lower states, in our DFT code, 3 runs (153 to 156 atoms): 35 to 45 s each on one H100.", "HSE06 relaxation and single point, in our DFT code, 3 runs (153 to 156 atoms): 19 to 21 s each on one H100.", "r²SCAN force constants by finite differences, in our DFT code, 3 runs (153 to 156 atoms): 355 to 647 s each on 8 vCPUs (AMD EPYC, Intel Xeon).", "the molecule H₂O in each method, with its modes, in our DFT code (3 atoms): 567 s on 8 vCPUs (Intel Xeon).", "rough r²SCAN relaxations of a search, in our DFT code (153 atoms): 47 s on 8 vCPUs (AMD EPYC).", "single points in r²SCAN, HSE06, DD-PBE0, HISS, with the search for lower states, in our DFT code (153 atoms): 101 s on one H100.", "single points in HSE06, with the search for lower states, in our DFT code (153 atoms): 34 s on one H100."]}